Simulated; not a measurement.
{"formula": "Y2Ni17", "space_group": "R-3m", "property": "electric field gradients and quadrupole couplings", "method": {"name": "r²SCAN", "program": "our DFT code", "known_error": "In our tests on 74 crystals, none a known magnet or with a U, 83 quadrupole couplings lay typically 10% from the measured ones, but small ones can be far off, and in four salts with nearly degenerate d orbitals Fe's Mössbauer splittings were mostly 1.6 to 3 times too large."}, "notes": ["The gradients are for atoms at rest. Vzz is the tensor's principal value of largest size. A coupling is the size of eQVzz/h, for the isotope's tabulated quadrupole moment Q (Stone, IAEA, INDC(NDS)-0833, 2021). A site's number counts its element's sites in the structure's order.", "The gradient at Ni1, Ni2, Ni3 and Ni4 is less sure than the known error says. In our repeats of gradients over 0.3 × 10²¹ V/m² that passed our other checks, our DFT code's and VASP's sizes differed by over a quarter at 17 of 48 sites of Ni and 12 of 44 of Ir, against 4% of all others.", "The gradients are those of the magnetic state, whose order, uneven filling of the orbitals or slight distortion can give a site a gradient or an asymmetry that the structure's symmetry forbids. Where it makes a site's atoms differ, the largest is given. An NQR line leaves out the hyperfine field of that order, which would split it.", "The remaining notes are on the crystal's structure and ground state.", "r²SCAN can give a metal moments that are too large, or that the real one lacks, and can choose the wrong order."], "caution": "Some of these results are doubtful; see the notes after them.", "structure": {"cell": {"a": 8.222, "c": 11.936}, "sites": [["Y", "6c", 0, 0, 0.3404], ["Ni", "6c", 0, 0, 0.0984], ["Ni", "9d", 0.5, 0, 0.5], ["Ni", "18f", 0.2913, 0, 0], ["Ni", "18h", 0.1662, 0.8338, 0.1786]], "relaxed_in": "r²SCAN", "starting_structure": "a calculated one from the Alexandria database"}, "values": {"sites": {"Y": {"Vzz_1e21_V_per_m2": 2.67, "asymmetry": 0.0}, "Ni1": {"Vzz_1e21_V_per_m2": 0.54, "asymmetry": 0.0, "Vzz_axis": "along c (towards a neighbouring Ni)", "isotope": "61Ni", "quadrupole_coupling_size_MHz": 2.11, "highest_NQR_line_MHz": 1.06}, "Ni2": {"Vzz_1e21_V_per_m2": 0.7, "asymmetry": 0.92, "Vzz_axis": "at 89° to its shortest bond (to Ni)", "isotope": "61Ni", "quadrupole_coupling_size_MHz": 2.76, "highest_NQR_line_MHz": 1.56}, "Ni3": {"Vzz_1e21_V_per_m2": -1.93, "asymmetry": 0.34, "Vzz_axis": "along c", "isotope": "61Ni", "quadrupole_coupling_size_MHz": 7.56, "highest_NQR_line_MHz": 3.85}, "Ni4": {"Vzz_1e21_V_per_m2": 1.53, "asymmetry": 0.84, "Vzz_axis": "at 86° to its shortest bond (to Ni)", "isotope": "61Ni", "quadrupole_coupling_size_MHz": 5.99, "highest_NQR_line_MHz": 3.33}}}, "ground_state": {"method": "r²SCAN", "program": "our DFT code", "energy_above_hull_meV_per_atom": 16, "magnetic_order": "ferromagnetic"}, "notes_on_the_results": {"notes": ["By Löwdin's projections, Ni2's d orbitals hold 8.82 electrons, and dxy + dx²−y² − (dxz + dyz)/2 − dz² is −0.05, with z along the axis of Vzz; Ni3's d orbitals hold 8.83 electrons, and dxy + dx²−y² − (dxz + dyz)/2 − dz² is +0.05, with z along the axis of Vzz; Ni4's d orbitals hold 8.83 electrons, and dxy + dx²−y² − (dxz + dyz)/2 − dz² is 0.00, with z along the axis of Vzz. These counts move charge from anions to cations, so they compare only between sites with like neighbours, and to about 0.03 electron. A positive imbalance makes Vzz more positive, but uneven p orbitals, which aren't counted, often outweigh it.", "At Y, a coarser mesh of k-points may change the gradient by up to a quarter, or by 0.04 × 10²¹ V/m² where it is small.", "Where the asymmetry is near 1, Vzz's sign and axis say little."]}, "run_times": {"this_property": ["Our DFT code, r²SCAN single point with electric field gradients, 2 runs (19 atoms, spin-polarised): 64 s (500 k-points) and 3.3 min (832 k-points) on 16 vCPUs.", "Our DFT code, r²SCAN single point (19 atoms, 500 k-points, spin-polarised): 2.4 min on 16 vCPUs (Intel Xeon).", "Together these used 1.8 vCPU-hours."]}}